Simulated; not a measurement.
{"formula": "CdScF5", "space_group": "C2/c", "property": "relaxed structure and formation energy", "method": {"name": "r²SCAN", "program": "dft", "known_error": "On oxides and halides in our tests, it missed measured formation enthalpies by 0.07 eV per atom and volumes by 1% on average. Its competing phases and elements may have used any of our builds. Put on one zero, their energies agreed within 0.13 meV per atom in nine of ten, but about one magnetic run in fifty ended in another state."}, "notes": ["A learned potential took the relaxation's first steps, and DFT finished it. No distortion of lower symmetry was looked for, except any that an order of spins or orbitals brings, so the crystal may be unstable against one.", "The hull is built from a list of measured and predicted phases of these elements, in the same method. Most of those were relaxed by a learned potential and then loosely by DFT, which in a few left the potential's cell as it was.", "In our tests the cohesive energies of 22 transition metals missed by 0.4 eV per atom on average, and a compound carries its elements' errors in proportion.", "A label such as F1 counts that element's sites, in the structure's order.", "Our list of phases has no other structure of this formula, so none was compared.", "The gap of a halide in r²SCAN is typically 25 to 35% too narrow, by our tests."], "structure": {"cell": {"a": 9.083, "b": 6.592, "c": 7.808, "beta": 115.33}, "sites": [["Cd", "4e", 0, 0.4611, 0.25], ["Sc", "4a", 0, 0, 0], ["F", "4e", 0, 0.0892, 0.25], ["F", "8f", 0.0206, 0.3009, 0.9701], ["F", "8f", 0.2393, 0.0365, 0.6269]], "relaxed_in": "r²SCAN", "before_relaxation": {"source": "a calculated one from the Alexandria database", "space_group": "C2/c", "cell": {"a": 9.198, "b": 6.718, "c": 7.928, "beta": 115.5}, "sites": [["Cd", "4e", 0, 0.4646, 0.25], ["Sc", "4a", 0, 0, 0], ["F", "4e", 0, 0.0823, 0.25], ["F", "8f", 0.0166, 0.2993, 0.9711], ["F", "8f", 0.2394, 0.0301, 0.6251]]}}, "values": {"formation_energy_eV_per_atom": -3.452, "energy_above_hull_meV_per_atom": 49, "cohesive_energy_eV_per_atom": 4.81, "band_gap_eV": 5.79, "gap_is_direct": true, "least_direct_gap_eV": 5.79, "density_g_per_cm3": 3.97, "volume_Å3_per_atom": 15.09, "magnetic_order": "none", "dimensions_of_bonding": 3, "is_polar": false, "nearest_neighbours_Å": {"Sc–F": 1.98, "Cd–F": 2.14}, "neighbours": {"Cd": "7 F at 2.14 to 2.51 Å [distorted CdF₇ pentagonal bipyramid]", "Sc": "6 F (2 at 1.98, 2 at 2.02 and 2 at 2.04 Å) [ScF₆ octahedron, angles 82 to 98°]", "F1": "2 Sc at 2.04 Å (146° apart) and 1 Cd at 2.45 Å", "F2": "1 Sc at 2.02 Å and 2 Cd at 2.27 and 2.51 Å", "F3": "1 Sc at 1.98 Å and 1 Cd at 2.14 Å (Sc–F–Cd 173°)"}, "shortest_distances_of_other_pairs_Å": {"Cd–Sc": 3.61, "Sc–Sc": 3.9, "Cd–Cd": 3.94}, "lowest_mixture_of_other_formulas": [{"formula": "ScF3", "space_group": "Pm-3m", "share_of_atoms": 0.571, "formation_energy_eV_per_atom": -4.256, "structure_is_from": "the Materials Project"}, {"formula": "CdF2", "space_group": "Fm-3m", "share_of_atoms": 0.429, "formation_energy_eV_per_atom": -2.495, "structure_is_from": "the Materials Project"}], "energy_above_that_mixture_meV_per_atom": 49}, "notes_on_the_results": {"notes": ["Through its 7 F, Cd shares edges with 2 Cd and 2 Sc, and corners with 4 Sc. Through its 6 F, Sc shares edges with 2 Cd, and corners with 4 Cd and 2 Sc (Sc–F–Sc 146°).", "The formation energy is relative to hcp Cd, hcp Sc (ferromagnetic in r²SCAN, unlike the real metal; the moments lower that metal by about 40 meV per Sc atom) and F₂ molecules.", "No moments survive from a start with parallel spins.", "The band gap is direct, at Γ."]}, "run_times": {"relaxation_and_ground_state": ["The learned potential PET-MAD, first guess at the structure, which DFT may not use (14 atoms): 9 s on 4 vCPUs (AMD EPYC).", "r²SCAN single point, 2 runs (14 atoms): 24 s (48 k-points, spin-polarised) and 27 s (192 k-points) on 4 vCPUs (Intel Xeon).", "r²SCAN relaxation (14 atoms, 48 k-points, 5 steps): 7 s on 16 vCPUs (Intel Xeon).", "r²SCAN single point with band energies (14 atoms, 48 k-points, bands at 107 k-points): 11 s on 16 vCPUs (Intel Xeon).", "r²SCAN single point with band energies (14 atoms, 48 k-points, bands at 5 k-points): 11 s on 4 vCPUs (Intel Xeon).", "Together these used 9.5 vCPU-minutes."]}}